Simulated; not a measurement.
{"formula": "AgZnF3", "space_group": "R-3c", "property": "Seebeck coefficient against doping and temperature", "of": {"carriers": "electrons"}, "method": {"name": "Boltzmann equation at a constant relaxation time, on r²SCAN's bands with spin–orbit coupling", "program": "The DFT code and BoltzTraP2 26.3.1", "known_error": "In our only tests with gaps over 1 eV in r²SCAN, on three oxides and TiCoSb, whose gaps reach 2.2 eV, it fell short of all 14 measured coefficients, typically by a third."}, "notes": ["BoltzTraP2 interpolated the bands from 88 k-points that symmetry leaves distinct, and misses further points near the edges by about 1 meV.", "Each mass is that of one parabolic band with as many electrons and the same conductivity or Seebeck coefficient.", "The values without an axis are for grains of all orientations side by side.", "While one sign of carrier conducts, the coefficient depends on how the relaxation time changes with energy, and not on its length. The second set of values has scattering in proportion to the density of states, which in doped crystals missed measurements by more, nearly always falling short, and sometimes had the wrong sign.", "The highest power factor is sought among the dopings of 10¹⁷ to 10²¹ per cm³ that give the coefficient the carriers' own sign, and leave the Fermi level within 0.5 eV of the gap.", "Doping only moves the Fermi level in the static crystal's bands, which is crude at 10²¹ per cm³. Phonon drag and polarons are left out, and whether the crystal can be so doped or so heated isn't calculated.", "The remaining notes are on the crystal's structure and ground state.", "r²SCAN puts Cu's and Ag's filled d levels too high, so such a compound's gap is typically 1 to 2 eV too narrow, and can close."], "caution": "Some of these results are doubtful; see the notes after them.", "structure": {"cell": {"a": 5.628, "c": 13.583}, "sites": [["Ag", "6a", 0, 0, 0.25], ["Zn", "6b", 0, 0, 0], ["F", "18e", 0.4259, 0, 0.25]], "relaxed_in": "r²SCAN", "starting_structure": "a calculated one from the Alexandria database"}, "values": {"net_doping_per_cm3": [1e+18, 1e+19, 1e+20, 1e+21], "seebeck_coefficient_microvolt_per_K": {"300 K": [-386, -196, -60, null], "600 K": [-475, -280, -111, null], "900 K": [-528, -332, -151, null]}, "seebeck_coefficient_with_scattering_by_density_of_states_microvolt_per_K": {"300 K": [-337, -156, -39, null], "600 K": [-428, -235, -78, null], "900 K": [-480, -285, -111, null]}, "seebeck_coefficient_by_axis_microvolt_per_K": {"a": {"300 K": [-386, -196, -60, null], "600 K": [-475, -280, -111, null], "900 K": [-528, -332, -151, null]}, "c": {"300 K": [-386, -196, -60, null], "600 K": [-475, -280, -111, null], "900 K": [-529, -332, -151, null]}}, "conductivity_over_relaxation_time_1e18_per_ohm_m_s": {"300 K": [0.065, 0.64, 6.2, null], "600 K": [0.063, 0.63, 6.2, null], "900 K": [0.062, 0.62, 6.1, null]}, "conductivity_over_relaxation_time_by_axis_1e18_per_ohm_m_s": {"a": {"300 K": [0.066, 0.66, 6.4, null], "600 K": [0.065, 0.65, 6.3, null], "900 K": [0.064, 0.64, 6.2, null]}, "c": {"300 K": [0.061, 0.61, 5.9, null], "600 K": [0.06, 0.6, 5.8, null], "900 K": [0.059, 0.59, 5.7, null]}}, "fermi_level_above_the_conduction_band_bottom_eV": {"300 K": [-0.05, 0.02, 0.18, null], "600 K": [-0.16, -0.03, 0.16, null], "900 K": [-0.28, -0.1, 0.14, null]}, "conductivity_mass_in_electron_masses": {"300 K": [0.44, 0.44, 0.45, null], "600 K": [0.44, 0.45, 0.46, null], "900 K": [0.45, 0.45, 0.46, null]}, "seebeck_mass_in_electron_masses": {"300 K": [0.43, 0.43, 0.44, null], "600 K": [0.43, 0.43, 0.44, null], "900 K": [0.44, 0.44, 0.44, null]}, "highest_power_factor_over_relaxation_time_1e10_W_per_m_K2_s": {"300 K": 2.7, "600 K": 7.7, "900 K": 14}, "doping_at_that_power_factor_per_cm3": {"300 K": 3e+19, "600 K": 7e+19, "900 K": 1e+20}, "seebeck_coefficient_at_that_power_factor_microvolt_per_K": {"300 K": -131, "600 K": -132, "900 K": -133}, "gap_of_these_bands_eV": 2.05}, "ground_state": {"method": "r²SCAN", "program": "dft", "energy_above_hull_meV_per_atom": 0, "magnetic_order": "none"}, "notes_on_the_results": {"notes": ["The bands have a gap of 2.05 eV, against a gap of 2.19 eV without spin–orbit coupling.", "Within 0.3 eV of their bottom, the conduction bands have minima at Γ (one valley).", "A null Seebeck coefficient at one doping is where the Fermi level would lie over 0.5 eV beyond the gap, which wasn't calculated.", "The remaining notes are on the crystal's structure and ground state.", "Learned potentials relaxed some other structures of this formula and put them higher, and DFT didn't calculate them, so one may still be lower."]}, "run_times": {"this_property": ["r²SCAN+SOC single point with band energies, 3 runs (10 atoms, 4×4×4 k-mesh): from 4 s (bands at 22 k-points) to 11 s (bands at 62 k-points) on 16 vCPUs (AMD EPYC), summing to 24 s.", "BoltzTraP2, band interpolation and Boltzmann transport (10 atoms, 13 bands, 88 irreducible k-points): 7 s on 4 vCPUs (Intel Xeon).", "BoltzTraP2, band interpolation and search for valleys (10 atoms, 13 bands, 88 irreducible k-points): 3 s on 4 vCPUs (Intel Xeon).", "Together these used 7.1 vCPU-minutes."]}}